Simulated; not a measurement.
{"formula": "Ba2Sn2S5", "space_group": "C2/m", "property": "lattice thermal conductivity", "of": {"temperature_K": 300}, "method": {"name": "harmonic phonons by finite displacements in r²SCAN+rVV10", "program": "Our DFT code for the forces and phonopy 4.13 for the interpolation, with our own scripts for the force constants and sums", "known_error": "In our tests of r²SCAN, 11 of 136 crystals with a measured structure had an imaginary mode, and in 7 crystals whose lowest mode was at 20i to 73i cm⁻¹, VASP's lay within 9 cm⁻¹ of it."}, "notes": ["The electrons are smeared by 0.15 eV, which weakens any anomaly that comes from the Fermi surface.", "In a metal an imaginary mode can depend on the functional: in our test on a compound without moments, one of about 70i cm⁻¹ in r²SCAN was a real 75 in PBEsol.", "The k-points can move a metal's low modes far: in our tests a denser mesh raised one by half in one metal, and made a large imaginary one real in another.", "Wavevectors q are in the reciprocal axes of the conventional cell.", "The values leave out spin–orbit coupling."], "caution": "Some of these results are doubtful; see the notes after them.", "structure": {"cell": {"a": 14.063, "b": 5.562, "c": 7.125, "beta": 114.45}, "sites": [["Ba", "4i", 0.3924, 0, 0.6873], ["Sn", "4i", 0.1513, 0, 0.8757], ["S", "2a", 0, 0, 0], ["S", "4i", 0.1514, 0, 0.5348], ["S", "4i", 0.3473, 0, 0.1098]], "relaxed_in": "r²SCAN+rVV10", "starting_structure": "a calculated one from the Alexandria database"}, "values": {"conductivity_W_per_m_K": null}, "ground_state": {"method": "r²SCAN+rVV10", "program": "our DFT code", "energy_above_hull_meV_per_atom": 115, "magnetic_order": "none"}, "notes_on_the_results": {"notes": ["No conductivity was calculated, since the Boltzmann equation needs every phonon to be real.", "The imaginary modes weren't calculated again with more k-points, although too few can make one where the bands are steep.", "There are imaginary modes at 6 of the 6 wavevectors that were calculated. The lowest calculated mode is 198i cm⁻¹ at q = (1/2, 1/2, 0). It has 98% of its kinetic energy on S. S moves furthest. So the crystal, as calculated, would distort at 0 K, unless zero-point motion prevents it. Heat can make such a structure stable, which harmonic phonons can't show.", "The remaining notes are on the crystal's structure and ground state.", "The ground state's bands, in r²SCAN+rVV10, touch or overlap only slightly, and that functional can close a real gap."]}, "run_times": {"this_property": ["Our DFT code, r²SCAN+rVV10 single point, 86 runs: from 8 s (9 atoms, 256 k-points) to 89 s (18 atoms, 128 k-points) on 16 vCPUs, summing to 43 min.", "phonopy, phonon spectrum and thermal properties from given force constants (9 atoms): 2 s on 4 vCPUs (AMD EPYC).", "phonopy, phonon density of states from given force constants (9 atoms): 2 s on 4 vCPUs (AMD EPYC).", "Together these used 11 vCPU-hours."]}}